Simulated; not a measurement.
{"formula": "Hg2TeBr3", "space_group": "P2_1/c", "property": "dielectric response", "method": {"name": "r²SCAN perturbation theory for the field, and r²SCAN+rVV10 finite displacements for the vibrations, at 0 K", "program": "dft", "known_error": "In our tests against measurements, in r²SCAN, electronic permittivities of main-group and closed-shell compounds were typically 4% too high (65 crystals), and static ones under 20 were 4% off (85, mostly measured at room temperature)."}, "notes": ["The indices and the reflectance, at normal incidence, hold well below the gap and above the vibrations, and the polarisability is by Clausius and Mossotti's relation. A single permittivity is a mean over directions, and the single index and the reflectance follow from the mean electronic permittivity. The principal indices are listed lowest first, and the birefringence is their spread.", "Tensors have x along a and y in the plane of a and b, and a Born tensor is that of the atom at its site's listed position, with a row for each direction of the field. An element's sites are numbered in the structure's order.", "The listed frequencies are harmonic, at Γ and transverse, with each degenerate set given once. Stability away from Γ wasn't calculated.", "The values leave out spin–orbit coupling.", "The remaining notes are on the crystal's structure and ground state.", "The gap of a halide in r²SCAN+rVV10 is typically 25 to 35% too narrow, by our tests."], "caution": "Some of these results are doubtful; see the notes after them.", "structure": {"cell": {"a": 7.517, "b": 10.004, "c": 11.576, "beta": 122.09}, "sites": [["Hg", "4e", -0.0381, 0.1884, 0.0274], ["Hg", "4e", 0.4683, 0.065, 0.6542], ["Te", "4e", 0.0891, 0.0632, 0.6273], ["Br", "4e", 0.2356, 0.7438, 0.7632], ["Br", "4e", 0.2656, 0.021, 0.0142], ["Br", "4e", 0.3488, 0.1539, 0.3675]], "relaxed_in": "r²SCAN+rVV10", "starting_structure": "a calculated one from the Materials Project"}, "values": {"static_permittivity": 16.9, "electronic_permittivity": 6.01, "ionic_permittivity": 10.9, "refractive_index": 2.45, "principal_refractive_indices": [2.261, 2.446, 2.632], "birefringence": 0.371, "reflectance_below_the_gap": 0.177, "electronic_polarisability_Å3_per_formula_unit": 27.5, "static_permittivity_tensor": [[11.5, 0, 3.5], [0, 14.0, 0], [3.5, 0, 25.3]], "electronic_permittivity_tensor": [[5.62, 0, 0.43], [0, 6.93, 0], [0.43, 0, 5.47]], "born_charges_e": [{"site": "Hg1", "mean": 2.19, "tensor": [[1.68, 0.34, 0.12], [-0.17, 2.76, 0.36], [-0.1, -0.01, 2.14]]}, {"site": "Hg2", "mean": 2.4, "tensor": [[2.62, -0.08, 0.13], [0.04, 2.51, 0.32], [0.59, 0.16, 2.06]]}, {"site": "Te", "mean": 0.33, "tensor": [[-0.04, 0.18, -0.17], [0.08, 0.5, 0.11], [-0.25, 0.11, 0.53]]}, {"site": "Br1", "mean": -1.72, "tensor": [[-1.53, 0.45, -0.15], [0.56, -1.79, 0.67], [-0.27, 0.53, -1.83]]}, {"site": "Br2", "mean": -1.44, "tensor": [[-1.2, -0.19, -0.13], [0.17, -1.97, -0.2], [0.04, 0.02, -1.14]]}, {"site": "Br3", "mean": -1.77, "tensor": [[-1.53, 0.44, 0.19], [0.61, -2.0, 0.37], [-0.01, 0.55, -1.77]]}], "infrared_active_frequencies_cm-1": [18, 20, 26, 27, 29, 32, 38, 41, 42, 45, 46, 50, 50, 54, 57, 68, 70, 83, 83, 87, 91, 105, 107, 131, 135, 139, 143, 143, 147, 173, 176, 186, 187], "permittivity_that_each_adds": [2.83, 0.01, 0.09, 0.39, 0.24, 0.66, 0.0, 0.05, 0.71, 0.3, 1.34, 0.7, 0.23, 0.37, 0.14, 0.04, 1.03, 0.0, 0.16, 0.25, 0.15, 0.08, 0.12, 0.03, 0.27, 0.32, 0.01, 0.06, 0.0, 0.22, 0.07, 0.0, 0.04], "other_optical_frequencies_cm-1": [15, 16, 22, 25, 30, 30, 40, 41, 46, 46, 50, 55, 60, 61, 63, 65, 65, 66, 82, 84, 102, 105, 111, 111, 134, 137, 143, 148, 151, 151, 169, 171, 182, 182, 194, 194], "highest_polar_longitudinal_frequency_cm-1": 190}, "ground_state": {"method": "r²SCAN+rVV10", "program": "dft", "energy_above_hull_meV_per_atom": 0, "magnetic_order": "none"}, "notes_on_the_results": {"notes": ["Light that passes straight through the layers has indices of 2.442 and 2.632, which differ by 0.190.", "For a field straight across the layers the static permittivity is 14.2. Of the 10.9 that the ions add to the mean permittivity, 2.83 comes from the vibration at 18 cm⁻¹ (kinetic energy 75% Hg and 19% Br), 1.34 from that at 46 cm⁻¹ (53% Hg and 38% Br) and 1.03 from that at 70 cm⁻¹ (63% Br, 24% Te and 13% Hg). The polar vibrations' mean frequency, weighted by what each adds and taken over inverse squares, is 30 cm⁻¹.", "The lowest optical vibration's kinetic energy is 92% Hg, and the highest one's 45% Br, 38% Hg and 17% Te.", "The lowest frequency is too near zero to tell whether the crystal would distort, since for such a vibration a real one under 20 cm⁻¹ can't be told from an imaginary one.", "The structure's symmetry forbids piezoelectricity.", "The remaining notes are on the crystal's structure and ground state.", "The crystal's relaxation moved far from the starting structure."]}, "run_times": {"this_property": ["r²SCAN+rVV10 finite-difference Γ-point phonons with their ground state (24 atoms, 24 k-points): 9.7 min on 16 vCPUs (Intel Xeon).", "r²SCAN DFPT permittivity and Born charges with their ground state (24 atoms, 24 k-points, further k-points of its own for the field's response): 9.8 min on 16 vCPUs (Intel Xeon).", "Together these used 5.2 vCPU-hours."]}}